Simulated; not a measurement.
{"formula": "Na4Y3AsS8", "space_group": "R-3m", "property": "effective masses", "method": {"name": "r²SCAN without spin–orbit coupling or phonons, as the bare bands' conductivity masses, averaged over each edge's carriers at 300 K", "program": "The DFT code and BoltzTraP2 26.3.1", "known_error": "In our tests against HSE06 with spin–orbit coupling, r²SCAN's mean masses were 8% off for the electrons of 12 semiconductors and 13% off for the holes of nine, which were mostly too light."}, "notes": ["A carrier's mass is the harmonic mean over directions.", "The distance to the next band is the least at one k-point, among the states within 0.1 eV of the edge.", "The calculated cell is nearly 4 copies of a smaller one. That folds the bands, so the next band can be the same one, brought from another wavevector.", "The remaining notes are on the crystal's structure and ground state.", "The gap in r²SCAN is typically 20 to 30% too narrow, by our tests."], "values": {"electron_mass_mₑ": 0.43, "electron_masses_by_direction_mₑ": {"in the ab plane": 0.37, "along c": 0.64}, "electron_density_of_states_mass_mₑ": 0.93, "effective_density_of_conduction_states_at_300_K_per_cm3": 2.3e+19, "distance_to_the_next_conduction_band_eV": 0.7, "hole_mass_mₑ": 1.1, "hole_masses_by_direction_mₑ": {"in the ab plane": 0.85, "along c": 3.4}, "hole_density_of_states_mass_mₑ": 5.1, "effective_density_of_valence_states_at_300_K_per_cm3": 2.9e+20, "distance_to_the_next_valence_band_eV": 0.44}, "structure": {"cell": {"a": 7.855, "c": 19.826}, "sites": [["Na", "3a", 0, 0, 0], ["Na", "9e", 0.5, 0, 0], ["Y", "9d", 0.5, 0, 0.5], ["As", "3b", 0, 0, 0.5], ["S", "6c", 0, 0, 0.2433], ["S", "18h", 0.1608, 0.8392, 0.5745]], "relaxed_in": "r²SCAN", "starting_structure": "a calculated one from the Alexandria database"}, "ground_state": {"method": "r²SCAN", "program": "dft", "energy_above_hull_meV_per_atom": 44, "magnetic_order": "none"}, "run_times": {"this_property": ["r²SCAN single point with band energies, 2 runs (16 atoms, 3×3×3 k-mesh): 11 s (bands at 1 k-point) and 17 s (bands at 28 k-points) on 4 vCPUs (Intel Xeon).", "r²SCAN single point with band energies, 4 runs (16 atoms, 3×3×3 k-mesh): from 13 s (bands at 180 k-points) to 27 s (bands at 320 k-points) on 16 vCPUs, summing to 74 s.", "BoltzTraP2, band interpolation and Boltzmann transport (16 atoms, 7 bands, 425 irreducible k-points): 4 s on 4 vCPUs (AMD EPYC).", "Together these used 22 vCPU-minutes."]}}